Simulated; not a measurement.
{"formula": "WPd9Zn2", "space_group": "P4/mmm", "property": "optical response and colour of a metal", "method": {"name": "r²SCAN", "program": "dft", "known_error": "In our tests on 21 metals, its reflectance near 633 nm missed the measured one by 4 percentage points in the median, but by 19 to 28 in copper, TiN and AuAl₂, and in an earlier test by 38 in VN."}, "notes": ["The spectrum is that of independent particles, without local fields or spin–orbit coupling. The free electrons' damping isn't calculated, but taken as 0.1 eV. The transitions between bands are smeared by 0.1 eV, and their lifetimes, which would smooth peaks and dips, are left out.", "A reflectance is a flat surface's at normal incidence, and the colour is that of its mirror reflection in daylight. They and ε are means over polarisations. The film is free-standing and has that mean ε, and the sunlight is AM1.5G. The sphere is far smaller than the wavelength, and a value for a range is a mean over photon energy.", "The lowest plasmon is taken as the first energy at which ε₁ rises through zero with an ε₂ under 2, or under 5 if that zero is sharp."], "structure": {"cell": {"a": 3.879, "c": 11.692}, "sites": [["W", "1a", 0, 0, 0], ["Pd", "1c", 0.5, 0.5, 0], ["Pd", "2e", 0, 0.5, 0.5], ["Pd", "2h", 0.5, 0.5, 0.3303], ["Pd", "4i", 0, 0.5, 0.1618], ["Zn", "2g", 0, 0, 0.3405]], "relaxed_in": "r²SCAN", "starting_structure": "a calculated one from the Alexandria database"}, "values": {"unscreened_plasma_energy_of_free_electrons_eV": 3.31, "least_unscreened_plasma_energy_over_polarisations_eV": 2.36, "polarisation_of_plasmon_and_onset": "across c", "lowest_plasmon_eV": null, "interband_onset_eV": null, "reflectance_percent": {"450 nm": 60, "550 nm": 63, "633 nm": 68, "650 nm": 69}, "permittivity_at_633_nm": {"ε1": -12, "ε2": 32}, "interband_ε2": {"0.5 eV": 68, "0.75 eV": 56, "1 eV": 48, "1.25 eV": 42, "1.5 eV": 45, "2 eV": 30, "3 eV": 18, "5 eV": 5.9}, "plasmonic_quality_−ε1/ε2_at_633_nm": 0.38, "colour_CIELAB": {"L*": 84, "a*": 2, "b*": 3, "C*": 4}, "sunlight_absorbed_by_an_opaque_piece_percent": 35, "daylight_through_a_10_nm_film_percent": 16, "width_of_hyperbolic_range_eV": 0.0, "absorption_of_a_small_sphere_in_water_um2_per_um3": {"400 to 700 nm": 11, "700 to 1350 nm": 3.0}, "mean_interband_ε2_from_800_to_2500_nm": 50}, "ground_state": {"method": "r²SCAN", "program": "dft", "energy_above_hull_meV_per_atom": 35, "magnetic_order": "none"}, "notes_on_the_results": {"notes": ["The free electrons' plasma energy is 3.31 eV (3.7 across c and 2.4 along c). The plasmon is given for light polarised across c, where the crystal conducts best. That polarisation's ε₁ first rises through zero at 0.90 eV, but with an ε₂ of 52 that is too damped to count as a plasmon. That polarisation has no plasmon up to 24 eV.", "For light polarised across c, the ε₂ of the transitions between bands is already over 1 at 0.3 eV, the lowest energy that is looked at, so no onset is given.", "The absorption of a small sphere of it in water has no strong, clear peak between 0.5 and 5 eV, but rises to 90 μm² per μm³ by 5 eV. The sphere's plasmon needs ε₁ near −3.5 and a small ε₂.", "From 0.37 eV to 0.89 eV, ε₁ is negative for one polarisation and positive for another, and that is the widest of several such stretches. But to count as hyperbolic it has to be larger in size than ε₂ in both, and no such range is 0.05 eV wide. Within that stretch it comes nearest at 0.40 eV, where ε is −20 + 104i across c and 8.8 + 50i along c."]}, "run_times": {"this_property": ["r²SCAN single point with independent-particle optics (12 atoms, 324 k-points, 162-point k-mesh for the optics, 206 bands, k·p interpolation between the k-points): 2.2 min on 4 vCPUs (AMD EPYC)."]}}